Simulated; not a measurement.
{"formula": "NaMgInBr6", "space_group": "P-31c", "property": "effective masses", "method": {"name": "r²SCAN+rVV10 without spin–orbit coupling or phonons, as the bare bands' conductivity masses, averaged over each edge's carriers at 300 K", "program": "The DFT code and BoltzTraP2 26.3.1", "known_error": "We have no test on bands as narrow as its holes', whose masses depend strongly on the functional, and whose real carriers often hop as small polarons, while in our tests the electrons' masses of 12 semiconductors were 8% off HSE06's."}, "notes": ["A carrier's mass is the harmonic mean over directions.", "The distance to the next band is the least at one k-point, among the states within 0.1 eV of the edge.", "Spin–orbit coupling on its heavy atoms can change the masses markedly.", "The remaining notes are on the crystal's structure and ground state.", "The gap of a halide in r²SCAN+rVV10 is typically 25 to 35% too narrow, by our tests."], "caution": "Some of these results are doubtful; see the notes after them.", "values": {"electron_mass_mₑ": 0.61, "electron_masses_by_direction_mₑ": {"in the ab plane": 0.56, "along c": 0.74}, "electron_density_of_states_mass_mₑ": 0.56, "effective_density_of_conduction_states_at_300_K_per_cm3": 1.1e+19, "conduction_bottom_at": "Γ", "distance_to_the_next_conduction_band_eV": 0.18, "hole_mass_mₑ": 3.9, "hole_masses_by_direction_mₑ": {"in the ab plane": 12, "along c": 1.7}, "hole_density_of_states_mass_mₑ": 11, "effective_density_of_valence_states_at_300_K_per_cm3": 8.8e+20, "valence_top_at": "M", "distance_to_the_next_valence_band_eV": 0.0}, "structure": {"cell": {"a": 6.804, "c": 12.859}, "sites": [["Na", "2b", 0, 0, 0], ["Mg", "2c", "1/3", "2/3", 0.25], ["In", "2d", "2/3", "1/3", 0.25], ["Br", "12i", 0.0023, 0.3574, 0.1309]], "relaxed_in": "r²SCAN+rVV10", "starting_structure": "a calculated one from the Alexandria database"}, "ground_state": {"method": "r²SCAN+rVV10", "program": "dft", "energy_above_hull_meV_per_atom": 10, "magnetic_order": "none"}, "notes_on_the_results": {"notes": ["With spin–orbit coupling the valence top is at Γ, so the holes' masses may differ from these."]}, "run_times": {"this_property": ["r²SCAN+rVV10 single point with band energies, 6 runs (18 atoms, 32 k-points): from 3 s (bands at 11 k-points) to 56 s (bands at 320 k-points) on 16 vCPUs, summing to 2.4 min.", "BoltzTraP2, band interpolation and Boltzmann transport (18 atoms, 12 bands, 400 irreducible k-points): 20 s on 4 vCPUs (AMD EPYC).", "Together these used 39 vCPU-minutes."]}}